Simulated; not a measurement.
{"formula": "K2NiZr2F12·6H2O", "space_group": "P2_1/c", "property": "a calculation that gave no result", "of": {"calculation": "Bader's analysis"}, "method": {"name": "Bader's analysis, for the crystal as relaxed in r²SCAN+U (U = 2.4 eV on Ni)", "program": "dft"}, "notes": ["The remaining notes are on the crystal's structure and ground state.", "In our tests on five chlorides and bromides, the gap in r²SCAN with a U was up to 1.5 eV too narrow. We have tested no fluoride, whose gap may be several eV too narrow.", "r²SCAN+U can choose the wrong magnetic order, or give one to a crystal that really has none."], "caution": "The crystal's structure or ground state is in some doubt; see the notes after the results.", "structure": {"cell": {"a": 6.549, "b": 9.956, "c": 12.871, "beta": 113.65}, "sites": [["K", "4e", 0.3805, 0.2202, 0.4154], ["Ni", "2a", 0, 0, 0], ["Zr", "4e", 0.1879, 0.0147, 0.6479], ["O", "4e", 0.0841, 0.6172, 0.644], ["O", "4e", 0.1827, 0.6262, 0.4402], ["O", "4e", 0.2829, 0.1152, 0.0717], ["H", "4e", 0.0818, 0.6938, 0.3907], ["H", "4e", 0.1147, 0.5695, 0.7148], ["H", "4e", 0.1916, 0.6906, 0.66], ["H", "4e", 0.2375, 0.5734, 0.3926], ["H", "4e", 0.2672, 0.1814, 0.1242], ["H", "4e", 0.4141, 0.0613, 0.1167], ["F", "4e", 0.0324, 0.6166, 0.0054], ["F", "4e", 0.0782, 0.0328, 0.3176], ["F", "4e", 0.1568, 0.2126, 0.6901], ["F", "4e", 0.3489, 0.665, 0.1936], ["F", "4e", 0.3589, 0.0277, 0.8238], ["F", "4e", 0.4278, 0.0699, 0.6002]], "relaxed_in": "r²SCAN+U (U = 2.4 eV on Ni)", "starting_structure": "a measured one from the Crystallography Open Database"}, "ground_state": {"method": "r²SCAN+U", "program": "dft", "energy_above_hull_meV_per_atom": 0, "magnetic_order": "ferromagnetic", "kind_of_order_is_decided_in_this_method": false}, "notes_on_the_results": {"notes": ["The DFT code has no result, since this run didn't finish.", "The remaining notes are on the crystal's structure and ground state.", "The magnetic order is undecided, since the lowest states are too close to rank with confidence."]}, "run_times": {"this_calculation": ["r²SCAN+U single point with Bader charges, stopped by an error, 2 runs (70 atoms, 60 k-points, spin-polarised): 7.7 to 8.3 min each on 16 vCPUs (AMD EPYC).", "r²SCAN+U single point with Bader charges, stopped by an error (70 atoms, 60 k-points, spin-polarised): 8.2 min on 32 vCPUs (AMD EPYC).", "Together these used 8.6 vCPU-hours."]}}